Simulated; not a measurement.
{"reaction": "[Co(H₂O)₆]²⁺ + C₂H₆O₂ ⇌ [Co(C₂H₆O₂)(H₂O)₄]²⁺ + 2 H₂O", "what": "Binding of C₂H₆O₂, to give Co(II) with 1 × ethylene glycol, at a net charge of +2", "ligand": {"name": "ethylene glycol", "as_a_neutral_molecule": "C₂H₆O₂", "SMILES_without_its_movable_protons,_and_with_its_donors_numbered": "[O-:1]CC[O-:2]"}, "about": "An equilibrium in water at 25 °C and infinite dilution, of the sort that decides what wet etches, cleans and polishes dissolve and keep in solution. A complex here has one central atom, and is given in its lowest form found, with whatever number of bound waters that has. Ions and ligands are crossed to fill series, so many of these species would really precipitate, polymerise or react further, or form too slowly to be seen, and none of that is considered.", "series": ["Binding of C₂H₆O₂, to give M(II) with 1 × ethylene glycol, at a net charge of +2", "Binding of L, with a charge of 0, to give Co(II) with 1 × L, at a net charge of +2", "Binding of C₂H₆O₂, to give Co(II) with n × ethylene glycol, at a net charge of +2"], "method": {"solvent": "There are two models of the water, both inside a continuum. The fuller one gives each solute 12 explicit outer waters, beyond any that are bound to its centre. The other has no outer waters. The continuum has no hydrogen bonds, and hydrates small or highly charged ions too weakly, so without outer waters a reaction that neutralises charge is often too favourable by many powers of ten.", "structures": "The learned potential OrbMol-v2, with a cheap continuum and corrections from DFT, searched the number of bound waters, the donors, the protons' places, the shape and the conformation. The lowest forms were then relaxed in B3LYP-D4 by PySCF, in C-PCM water with SMD's radii, with def2-SVP on H to F, def2-TZVP on heavier atoms (less the main groups' f functions), and diffuse functions on N, chalcogens and halogens. They were ranked by their free energy in ωB97M-V, the main method, less 8 kJ/mol for each bound water, which is our estimate of its gain from outer waters. The lowest was given outer waters, as were any close second and any likely form with one or two more bound waters, which may last only among outer ones. The lowest of those was then taken, by that method and the potential's vibrations, or by DFT's own where those were in doubt. It's used in every method. The model with no outer waters uses the form from which that cluster was begun, which needn't be its own lowest. Except under its clusters, a species is described below as it is with no outer waters.", "outer_waters": "The learned potential searched about 250 arrangements of the outer waters on that form, and B3LYP-D4 relaxed the whole of the likeliest cluster in which the solute keeps its protons and ligands. Its vibrations are from one-sided differences of DFT's forces, less the potential's estimate of their anharmonic error. A solute X has the chemical potential of X(H₂O)₁₂, less that of (H₂O)₁₂ at a twelfth of the liquid's concentration. One minimum so stands for the liquid's many arrangements. Bound waters may come off as it relaxes, which leaves more than 12 outer ones, and those further ones are subtracted at water's own chemical potential. The solute's conformation isn't searched again among the waters, so it may keep an inner hydrogen bond that they would really open. A free ligand, or an ion with only water's ligands, usually has the mean of two or three independent searches. Any CCSD(T) value with outer waters is ωB97M-V's, plus what CCSD(T) changes in the reaction without them, in which each proton is for this counted as H₃O⁺ less H₂O. There is none if a species has another form among the waters.", "free_energies": "All methods share the terms for nuclear motion: a rigid rotor with B3LYP-D4's unscaled harmonic vibrations, from differences of its forces, with Grimme's free-rotor entropy for modes under about 100 cm⁻¹. Small imaginary wavenumbers, which waters' nearly free turns often give, count as real. The terms include the spin's multiplicity and the symmetry number, which for a complex and its clusters is that of its donors on the nearest ideal polyhedron, halved if it's chiral and its ligand isn't. A linear complex has the whole molecule's, if that is larger. Other forms, conformers and orbital degeneracy aren't counted. Solutes are at 1 mol/L, and water is the pure liquid.", "energies": "Final energies are single points by PySCF, in the def2-TZVPD basis with density fitting, in SMD's continuum of water at 25 °C, with SMD18's radii for Br and I and at least 2 Å for each metal. Elements past Kr have def2's scalar-relativistic core potentials, and there is no other relativity, no spin–orbit coupling and no counterpoise correction. The second continuum is C-PCM, with 1.2 times the van der Waals radii (1.32 Å for H, and at least 2.4 Å for metals) and no surface tensions. The values in a vacuum are on the same structures. There most ions with two or more negative charges don't bind their last electrons, which only the basis holds in. Open shells are unrestricted. Several fillings of the centre's open shell were tried where its levels lie close.", "water": "With outer waters, a water molecule's chemical potential is the step from (H₂O)₁₂ to (H₂O)₁₃, by the means of about 16 searches of each. Without them, it's that of one molecule in the continuum, at 55.34 mol/L.", "properties": "Charges, spins and Wiberg's bond orders are of ωB97M-V's orbitals in SMD, in intrinsic atomic orbitals that are built on the free atoms' Hartree–Fock orbitals. The frontier levels are that calculation's too, where the lowest empty one is often a diffuse state, and the dipole is about the centre of mass.", "tests": "Of 464 species that were searched again with twice the starts, 13 came out over 14 kJ/mol lower with outer waters, which is 2.5 powers of ten in a constant, and 13 as much higher. The largest fall was 25 kJ/mol. Of 925 searches of outer waters on ions that had several, 1 ended over 25 kJ/mol above their middle one, or the lower of two. Such a stray is left out, but wouldn't be noticed in a complex with a ligand, which nearly always has only one. In 189 reactions with no outer waters, ωB97M-V/def2-QZVPPD was 2.9 kJ/mol from the main method on average (4.2% of their free energies' mean size). In 189 reactions with no outer waters, ωB97M-V by Psi4 was 0.9 kJ/mol from the main method on average (1.3% of their free energies' mean size).", "runs": "The runs below include those on rival forms, whose warnings needn't apply to the forms that are used."}, "doubts": ["Some of these results are doubtful; see the notes after them."], "results": [{"model": "with 12 outer waters", "equation": "[Co(H₂O)₆]²⁺ + C₂H₆O₂ ⇌ [Co(C₂H₆O₂)(H₂O)₄]²⁺ + 2 H₂O", "known_error": "Against 553 binding constants that were measured, or follow from measured constants, ωB97M-V's values with 12 outer waters were 2.5 powers of ten off on average (50% of their mean size), with a mean error of +1.8. The other methods' average misses were: PBE0-D3(BJ) 3.3, r²SCAN-D4 2.9, CCSD(T) 2.5 (on 131). Between like-charged cases that differ only in the ion or the ligand, the 2741 changes were off by 67% of their measured mean size, and 92% of the 1754 of a power of ten or more had the right sign. Within one oxidation state, the 2708 changes were off by 67% of their measured mean size, and 92% of the 1736 of a power of ten or more had the right sign. The check of ωB97M-V, whose marks were 2 powers of ten, 50% and 85%, was missed. For the 172 with a ligand that we class, like this one, as binding by two donors, the mean error was +2.3, with a standard deviation of 1.8. For the 78 with this case's charges, the mean error was +2.4, with a standard deviation of 1.8. For the 52 with this ion, the mean error was +2.8, with a standard deviation of 2.4. Too few have this ligand to give an error for those.", "scatter": "Independent searches of one solute's outer waters scatter by about 6 kJ/mol, which here is a standard deviation of about 1.3 in the value.", "log₁₀ K of binding": {"ωB97M-V": 0.6, "PBE0-D3(BJ)": 1.4, "r²SCAN-D4": 0.8}, "agreement": "The 3 methods agree in sign, and span 0.8. They share the structures and the model of the water, whose errors aren't in that spread."}, {"model": "with no outer waters", "equation": "[Co(H₂O)₆]²⁺ + C₂H₆O₂ ⇌ [Co(C₂H₆O₂)(H₂O)₄]²⁺ + 2 H₂O", "known_error": "Against 553 binding constants that were measured, or follow from measured constants, ωB97M-V's values with no outer waters were 9.3 powers of ten off on average (185% of their mean size), with a mean error of +9.3. The other methods' average misses were: PBE0-D3(BJ) 10.0, r²SCAN-D4 10.1, LC-ωPBE-D3(BJ) 10.4, CCSD(T) 9.1 (on 188). Between like-charged cases that differ only in the ion or the ligand, the 2741 changes were off by 121% of their measured mean size, and 93% of the 1754 of a power of ten or more had the right sign. Within one oxidation state, the 2708 changes were off by 120% of their measured mean size, and 93% of the 1736 of a power of ten or more had the right sign. The check of ωB97M-V, whose marks were 2 powers of ten, 50% and 85%, was missed. For the 172 with a ligand that we class, like this one, as binding by two donors, the mean error was +9.8, with a standard deviation of 4.6. For the 78 with this case's charges, the mean error was +4.3, with a standard deviation of 3.5. For the 52 with this ion, the mean error was +7.8, with a standard deviation of 5.1. Too few have this ligand to give an error for those.", "log₁₀ K of binding": {"ωB97M-V": 0.7, "PBE0-D3(BJ)": 0.4, "r²SCAN-D4": 0.4, "LC-ωPBE-D3(BJ)": 1.3}, "agreement": "The 4 methods agree in sign, and span 0.9. They share the structures and the model of the water, whose errors aren't in that spread.", "in_another_continuum": {"ωB97M-V in C-PCM": 0.4}}], "free_energy's_parts_kJ_per_mol": {"ωB97M-V energy in a vacuum": -32.3, "ωB97M-V SMD solvation": 34.2, "B3LYP-D4 nuclear motion, with spin and symmetry": -6.0, "total with no outer waters": -4.1, "ωB97M-V change to the model with outer waters": 0.5, "total with 12 outer waters": -3.6}, "species": [{"species": "[Co(H₂O)₆]²⁺", "spin": "quartet", "spins_tried": ["quartet"], "ωB97M-V_⟨S²⟩": 3.754, "coordination_number": 6, "shape": "octahedral", "bonds_to_the_centre": [{"donor": "H₂O", "B3LYP-D4_lengths_Å": [2.112, 2.113, 2.113, 2.126, 2.126, 2.126], "ωB97M-V_bond_orders": [0.16, 0.16, 0.16, 0.16, 0.16, 0.16]}], "ωB97M-V_charges_e": {"Co": 1.44, "H₂O, on average": 0.09}, "ωB97M-V_spin_on_the_centre": 2.8, "most_positive_proton": {"on": "O", "ωB97M-V_charge_e": 0.436, "B3LYP-D4_bond_length_Å": 0.971}, "ωB97M-V_levels_eV": {"highest filled": -10.672, "lowest empty": 0.311}, "ωB97M-V_dipole_D": 8.37, "ωB97M-V_SMD_solvation_energy_kJ_per_mol": -928.8, "B3LYP-D4_zero_point_energy_kJ_per_mol": 384.8, "B3LYP-D4_symmetric_stretch_of_the_bonds_to_the_centre_cm⁻¹": 346, "symmetry_number": 24, "searched": {"relaxations by the learned potential": 396, "constitutions ranked by DFT": 13, "forms that DFT began to relax": 12}, "other_forms": [{"form": "[Co(H₂O)₅]²⁺", "spin": "quartet", "shape": "trigonal bipyramidal", "donors": {"H₂O": 5}, "free_energy_above_it_with_no_outer_waters_kJ_per_mol": {"ωB97M-V": 27.5, "PBE0-D3(BJ)": 23.6, "r²SCAN-D4": 29.8, "LC-ωPBE-D3(BJ)": 21.7}}], "its_clusters_with_outer_waters": [{"hydrogen_bonds_given_to_the_outer_waters": 12, "hydrogen_bonds_taken_from_them": 6, "ωB97M-V_charge_on_them_e": 0.52, "B3LYP-D4_bonds_to_the_centre_Å": {"H₂O": [2.138, 2.142, 2.143, 2.153, 2.156, 2.156]}, "ωB97M-V_chemical_potential_less_that_with_no_outer_waters_kJ_per_mol": -12.3}, {"hydrogen_bonds_given_to_the_outer_waters": 12, "hydrogen_bonds_taken_from_them": 3, "ωB97M-V_charge_on_them_e": 0.63, "B3LYP-D4_bonds_to_the_centre_Å": {"H₂O": [2.072, 2.134, 2.137, 2.148, 2.15, 2.172]}, "ωB97M-V_chemical_potential_less_that_with_no_outer_waters_kJ_per_mol": -23.4}, {"hydrogen_bonds_given_to_the_outer_waters": 12, "hydrogen_bonds_taken_from_them": 4, "ωB97M-V_charge_on_them_e": 0.59, "B3LYP-D4_bonds_to_the_centre_Å": {"H₂O": [2.073, 2.13, 2.151, 2.156, 2.162, 2.167]}, "ωB97M-V_chemical_potential_less_that_with_no_outer_waters_kJ_per_mol": -14.9}]}, {"species": "C₂H₆O₂", "spin": "singlet", "the_ligands'_movable_protons_are_on": {"alcohol O": 2}, "most_positive_proton": {"on": "O", "ωB97M-V_charge_e": 0.4, "B3LYP-D4_bond_length_Å": 0.97}, "ωB97M-V_most_negative_donor's_charge_e": -0.66, "ωB97M-V_levels_eV": {"highest filled": -10.149, "lowest empty": 1.141}, "ωB97M-V_dipole_D": 3.26, "ωB97M-V_SMD_solvation_energy_kJ_per_mol": -40.4, "B3LYP-D4_zero_point_energy_kJ_per_mol": 222.2, "symmetry_number": 1, "searched": {"relaxations by the learned potential": 132, "constitutions ranked by DFT": 1, "forms that DFT began to relax": 4}, "its_clusters_with_outer_waters": [{"hydrogen_bonds_given_to_the_outer_waters": 2, "hydrogen_bonds_taken_from_them": 3, "ωB97M-V_charge_on_them_e": -0.06, "ωB97M-V_chemical_potential_less_that_with_no_outer_waters_kJ_per_mol": 10.6}, {"hydrogen_bonds_given_to_the_outer_waters": 2, "hydrogen_bonds_taken_from_them": 3, "ωB97M-V_charge_on_them_e": -0.03, "ωB97M-V_chemical_potential_less_that_with_no_outer_waters_kJ_per_mol": 19.2}, {"hydrogen_bonds_given_to_the_outer_waters": 2, "hydrogen_bonds_taken_from_them": 3, "ωB97M-V_charge_on_them_e": -0.04, "ωB97M-V_chemical_potential_less_that_with_no_outer_waters_kJ_per_mol": 11.1}]}, {"species": "[Co(C₂H₆O₂)(H₂O)₄]²⁺", "spin": "quartet", "spins_tried": ["quartet"], "ωB97M-V_⟨S²⟩": 3.754, "coordination_number": 6, "shape": "octahedral", "opposite_each_other": ["H₂O and H₂O", "H₂O and alcohol OH of C₂H₆O₂", "H₂O and alcohol OH of C₂H₆O₂"], "bonds_to_the_centre": [{"donor": "alcohol OH of C₂H₆O₂", "B3LYP-D4_lengths_Å": [2.132, 2.144], "ωB97M-V_bond_orders": [0.16, 0.15]}, {"donor": "H₂O", "B3LYP-D4_lengths_Å": [2.105, 2.111, 2.112, 2.114], "ωB97M-V_bond_orders": [0.17, 0.16, 0.16, 0.16]}], "ωB97M-V_charges_e": {"Co": 1.43, "C₂H₆O₂": 0.18, "H₂O, on average": 0.09}, "ωB97M-V_spin_on_the_centre": 2.8, "the_ligands'_movable_protons_are_on": {"alcohol O, bound to the centre": 2}, "most_positive_proton": {"on": "O", "ωB97M-V_charge_e": 0.437, "B3LYP-D4_bond_length_Å": 0.971}, "ωB97M-V_levels_eV": {"highest filled": -10.605, "lowest empty": 0.413}, "ωB97M-V_dipole_D": 5.17, "ωB97M-V_SMD_solvation_energy_kJ_per_mol": -873.5, "B3LYP-D4_zero_point_energy_kJ_per_mol": 488.8, "symmetry_number": 2, "searched": {"relaxations by the learned potential": 176, "constitutions ranked by DFT": 9, "forms that DFT began to relax": 9}, "other_forms": [{"form": "[Co(C₂H₆O₂)(H₂O)₅]²⁺", "spin": "quartet", "shape": "octahedral", "donors": {"alcohol OH of C₂H₆O₂": 1, "H₂O": 5}, "the_ligands'_movable_protons_are_on": {"alcohol O": 1, "alcohol O, bound to the centre": 1}, "free_energy_above_it_with_no_outer_waters_kJ_per_mol": {"ωB97M-V": 8.1, "PBE0-D3(BJ)": 6.2, "r²SCAN-D4": 4.7, "LC-ωPBE-D3(BJ)": 12.3}}], "B3LYP-D4_harmonic_wavenumbers_cm⁻¹": "64 80 90 95 104 119 128 133 145 150 155 160 172 217 240 267 304 315 335 346 374 385 401 404 407 443 528 564 573 580 596 600 872 893 1017 1059 1074 1162 1229 1279 1357 1377 1435 1446 1465 1582 1583 1585 1593 3054 3086 3120 3156 3747 3748 3751 3752 3756 3772 3823 3824 3826 3827", "B3LYP-D4_atoms_Å": "Co 0.000 0.000 0.000; O -1.228 -0.944 -1.483; C -1.271 -2.375 -1.309; C -1.386 -2.620 0.179; O -0.329 -1.918 0.870; H -0.349 -2.823 -1.713; H -2.143 -2.793 -1.836; H -2.328 -2.210 0.569; H -1.336 -3.694 0.405; O 1.789 -0.791 -0.801; O 0.219 1.827 -1.034; O 1.180 0.813 1.551; O -1.763 0.715 0.901; H 1.553 0.172 2.178; H 2.443 -0.153 -1.130; H 1.111 2.038 -1.355; H -2.592 0.392 0.513; H 0.480 -2.456 0.871; H -1.859 1.679 0.968; H -1.023 -0.721 -2.405; H 0.753 1.493 2.099; H -0.371 1.965 -1.793; H 1.682 -1.450 -1.506", "forms_compared_with_outer_waters": {"about": "Each is from its own search, and as DFT left it. Their free energies are by ωB97M-V and the learned potential's vibrations, and are unsure by about 10 kJ/mol. ", "forms": [{"form": "[Co(C₂H₆O₂)(H₂O)₄]²⁺", "spin": "quartet", "shape": "octahedral", "donors": {"alcohol OH of C₂H₆O₂": 2, "H₂O": 4}, "the_ligands'_movable_protons_are_on": {"alcohol O, bound to the centre": 2}, "free_energy_kJ_per_mol": 0}, {"form": "[Co(C₂H₆O₂)(H₂O)₅]²⁺", "spin": "quartet", "shape": "octahedral", "donors": {"alcohol OH of C₂H₆O₂": 1, "H₂O": 5}, "the_ligands'_movable_protons_are_on": {"alcohol O": 1, "alcohol O, bound to the centre": 1}, "free_energy_kJ_per_mol": 2}]}, "its_clusters_with_outer_waters": [{"hydrogen_bonds_given_to_the_outer_waters": 10, "hydrogen_bonds_taken_from_them": 5, "ωB97M-V_charge_on_them_e": 0.5, "B3LYP-D4_bonds_to_the_centre_Å": {"alcohol OH of C₂H₆O₂": [2.149, 2.162], "H₂O": [2.106, 2.129, 2.142, 2.146]}, "ωB97M-V_chemical_potential_less_that_with_no_outer_waters_kJ_per_mol": -20.8}], "the_first_cluster's_B3LYP-D4_atoms_Å": "Co 0.000 0.000 0.000; O -1.383 -0.882 -1.408; C -1.419 -2.313 -1.257; C -1.470 -2.603 0.228; O -0.393 -1.917 0.889; H -0.516 -2.751 -1.710; H -2.309 -2.724 -1.758; H -2.403 -2.223 0.666; H -1.399 -3.684 0.414; O 1.686 -0.826 -1.032; O 0.345 1.872 -0.991; O 1.421 0.651 1.446; O -1.606 0.825 1.083; H 1.777 -0.060 2.036; H 2.383 -0.141 -1.085; H 1.314 2.012 -1.056; H -2.477 0.650 0.648; H 0.455 -2.448 0.840; H -1.526 1.804 1.136; H -1.244 -0.647 -2.377; H 1.142 1.391 2.049; H -0.028 2.036 -1.898; H 1.547 -1.154 -1.966; O -0.872 3.479 0.879; H -1.381 4.245 0.578; H -0.399 3.117 0.093; O -0.969 -0.259 -3.915; H -0.894 0.726 -3.881; H -1.703 -0.484 -4.536; O -2.994 -1.033 -5.588; H -3.874 -0.752 -5.288; H -2.930 -0.698 -6.497; O 3.074 1.567 -0.566; H 3.920 2.028 -0.471; H 2.757 1.362 0.342; O 2.232 -1.389 3.069; H 2.860 -1.263 3.796; H 1.342 -1.525 3.480; O -0.643 2.394 -3.445; H 0.015 2.882 -4.005; H -1.443 2.942 -3.436; O 0.631 2.698 3.018; H 0.094 3.167 2.338; H 1.357 3.303 3.233; O 2.047 -2.942 0.769; H 2.194 -2.266 0.074; H 2.308 -2.493 1.604; O -0.419 -1.690 3.655; H -0.557 -1.728 2.681; H -0.810 -0.846 3.930; O 1.305 -1.686 -3.531; H 2.018 -1.409 -4.126; H 0.510 -1.168 -3.810; O -3.762 0.135 -0.445; H -3.023 -0.228 -0.985; H -4.117 0.874 -0.961; O 1.189 3.687 -4.982; H 1.790 4.243 -4.459; H 1.775 3.067 -5.445"}], "notes_on_the_results": {"doubts": ["[Co(C₂H₆O₂)(H₂O)₄]²⁺: In a cluster with outer waters: It has an imaginary wavenumber of 122i cm⁻¹, which was counted as real, so it may not be a minimum."]}, "run_times": ["a search by a learned potential (OrbMol-v2, with a cheap continuum), with single points by B3LYP-D4 in C-PCM water in PySCF, 4 runs (3 to 22 atoms): 18 to 286 s each on 8 vCPUs (AMD EPYC).", "relaxation of the likeliest forms by B3LYP-D4 in C-PCM water, in PySCF, 2 runs (22 atoms): 819 to 1,046 s each on 8 vCPUs (AMD EPYC, Intel Xeon).", "a search by a learned potential (OrbMol-v2, with a cheap continuum), with single points and forces by B3LYP-D4 in C-PCM water in PySCF, 2 runs (22 to 29 atoms): 264 to 662 s each on 8 vCPUs (AMD EPYC).", "relaxation of the likeliest forms by B3LYP-D4 in C-PCM water, in PySCF, 2 runs (3 to 10 atoms): 17 to 72 s each on 4 vCPUs (AMD EPYC).", "vibrations by B3LYP-D4 in C-PCM water, in PySCF, 2 runs (3 to 10 atoms): 5 to 59 s each on 4 vCPUs (AMD EPYC).", "def2-TZVPD single points in PySCF, in four functionals in SMD water, and in ωB97M-V also in C-PCM and a vacuum, 12 runs (3 to 26 atoms): 11 to 1,423 s each on 4 vCPUs (AMD EPYC, Intel Xeon).", "vibrations by B3LYP-D4 in C-PCM water, in PySCF, 4 runs (16 to 26 atoms): 251 to 990 s each on 16 vCPUs (AMD EPYC, Intel Xeon).", "a search of outer waters by a learned potential (OrbMol-v2, with a cheap continuum), 8 runs (46 to 62 atoms): 451 to 1,147 s each on 32 vCPUs (AMD EPYC, Intel Xeon).", "relaxation with outer waters by B3LYP-D4 in C-PCM water, in PySCF, 7 runs (46 to 59 atoms): 384 to 1,829 s each on 16 vCPUs (AMD EPYC, Intel Xeon).", "vibrations with outer waters by B3LYP-D4 in C-PCM water, in PySCF, 16 runs (46 to 59 atoms): 1,143 to 2,983 s each on 32 vCPUs (AMD EPYC, Intel Xeon).", "def2-TZVPD single points in PySCF, in three functionals in SMD water, 6 runs (46 to 55 atoms): 429 to 1,709 s each on 16 vCPUs (AMD EPYC, Intel Xeon).", "relaxation of the likeliest forms by B3LYP-D4 in C-PCM water, in PySCF (29 atoms): 1,464 s on 16 vCPUs (Intel Xeon).", "def2-TZVPD single points in PySCF, in three functionals in SMD water, 2 runs (59 to 62 atoms): 1,121 to 1,600 s each on 32 vCPUs (AMD EPYC, Intel Xeon).", "relaxation with outer waters by B3LYP-D4 in C-PCM water, in PySCF (62 atoms): 2,025 s on 32 vCPUs (AMD EPYC)."]}